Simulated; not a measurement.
{"material": "amorphous Al₃O₃N", "defect": "Ge in place of Al", "method": "These results are calculated by density functional theory, in the hybrid HSE06 unless a key names another functional. The film is modelled by 6 periodic cells, with no surface, which were chosen from 12 for a low energy and a wide gap. First the learned potential PET-MAD-S 1.6 quenched them from the melt at about 60 K/ps, with springs to keep hot anions from pairing. r²SCAN then aged each by keeping whichever of over 100 local disturbances lowered it, and r²SCAN+rVV10 relaxed it to zero stress. Plain r²SCAN then relaxed its atoms once more. Each site is a random Al atom of a cell. The film only relaxes about the defect, and isn't melted or annealed with it, so an impurity that was there during growth may be bonded otherwise. Our plane-wave PAW DFT code relaxed each charge at fixed volume and spin, first in r²SCAN (500 eV) from distorted starts and from the neighbouring charges' structures, and then in HSE06 (450 eV) from the best of those, at the k-point (¼, ¼, ¼), with Γ too for the band edges. Spin–orbit coupling and zero-point motion are left out. Charged cells have Kumagai and Oba's correction, and vertical levels that of Gake et al., both in our own code, with the film's dielectric constants from perturbation theory in r²SCAN, at Γ in one to three of its cells.", "known_error": "In our tests, mostly on vacancies, H and main-group guests in oxides and nitrides, a site's thermodynamic level in HSE06 moved by 0.05 eV in VASP at the same structures (root mean square), by 0.2 in a cell four times as large, and by 0.2 with 60% more starts, which moved a mean of six sites by 0.1. Most hardly moved, and a few by 1 eV or more. Those starts moved HSE06's vertical levels by 0.4 eV, and formation energies in both HSE06 and r²SCAN by 0.2, apart from two sites in Si₃N₄. Where we compared them, HSE06's gaps of such cells lay from about 1.5 eV under measured ones (SiO₂ and AlN) to about 1 over (Nb₂O₅), so whether a level near an edge is in a real film's gap isn't settled.", "check_against_measurements": "We found no measured level of an identified defect in an amorphous nitride. In HSE06, eleven vertical levels in amorphous oxides were 0.9 eV from measured absorption, photoemission and detrapping energies (root mean square), which misses our bar of 0.6, though an absorption also has the attraction that these leave out. The error in a change was 1.2 eV, against 2.1 for predicting none. HSE06's thermodynamic levels in two silicate glasses failed against redox potentials in melts: under 80% of pairs were in order, and changes were worse than predicting none. A melt compensates each charge and these cells don't, and the errors follow the defect's charge, by about 1 eV for each unit.", "definitions": "A level is the Fermi level at which two relaxed charges are equal in energy, whatever barrier lies between them. A vertical level keeps the atoms of its first charge, and has no attraction between electron and hole. Each method's edges are its own highest filled and lowest empty levels of the same cell with nothing added. They can be tail states, and they and the film's own traps can lie on the miscoordinated atoms that a fast quench leaves. U is the level at which a charge gains an electron less that at which it loses one. It is given only at sites where every carrier is on or beside the defect, and the spin on the Ge changes in both steps with no bond between anions made or broken, so its mean needn't be the difference of the mean levels. A carrier counts as spread if under about half of it lies in a sphere of 15 atoms' volume. So small a cell can't hold a shallow, hydrogen-like state. A state with no unpaired electron is spin-restricted. Each method has its own state of each charge, which is the lowest that it found, except that one with a spread carrier has to be 0.7 eV lower to count, and one with a carrier trapped elsewhere 0.5 eV. Charges that weren't tried can be lower, as the film itself can trap further carriers. A bond is any contact within 0.45 Å of the covalent radii's sum that no third atom bridges at over 80°. Formation energies have the Fermi level at the method's own valence edge, and exchange atoms with Ge and fcc Al. They leave out what the glass itself gained, where undoing the defect shows a gain. If the Ge held all the change, its formal valence would be the charge plus 3. An atom's spin or share is that in its Voronoi cell.", "charges_tried": ["+1", "0", "−1"], "site": "2 of 6", "place_angstrom": [9.07, 10.27, 0.11], "bonds_of_the_Al_that_was_there_in_r2scan": "O at 1.79, O at 1.80, O at 1.81, N at 1.84 Å", "the_host_cells_atoms_by_number_of_bonds_in_r2scan": {"Al": {"4": 33, "5": 14, "6": 1}, "N": {"4": 16}, "O": {"2": 1, "3": 46, "4": 1}}, "structure_before_relaxing_made_from_the_r2scan_host": {"lattice_angstrom": [[10.83, -0.021, -0.147], [-0.018, 10.621, 0.015], [-0.146, 0.015, 10.441]], "positions_angstrom": {"Al1": [10.69, 5.09, 6.1], "Al2": [5.33, 10.4, 3.78], "Al3": [3.83, 0.73, 1.38], "Al4": [0.95, 2.64, 6.53], "Al5": [10.08, 8.61, 6.7], "Al6": [8.13, 3.46, 7.27], "Al7": [7.91, 5.09, 4.01], "Al8": [6.47, 2.72, 2.48], "Al9": [2.58, 6.71, 5.22], "Al10": [0.28, -0.1, 8.35], "Al11": [0.52, 5.83, 0.44], "Al12": [1.4, 1.16, 0.45], "Al13": [2.4, 9.8, 6.02], "Al14": [5.52, 9.74, 6.76], "Al15": [6.26, 5.84, 8.37], "Al16": [10.57, 10.01, 4.4], "Al17": [7.61, 9.39, 5.25], "Al18": [5.13, 4.28, 5.08], "Al19": [6.81, 8.02, 2.64], "Al20": [9.78, 3.62, 1.84], "Al21": [5.9, 6.08, 0.78], "Al22": [2.0, 3.89, 9.03], "Al23": [5.61, 6.8, 5.37], "Al24": [7.56, 3.8, 10.16], "Al25": [6.55, 1.73, 5.51], "Al26": [9.34, 2.59, 4.32], "Al27": [3.84, 0.28, 8.81], "Al28": [3.45, 6.28, -0.08], "Al29": [4.07, 6.45, 3.14], "Al30": [4.03, 7.61, 7.81], "Al31": [8.48, 0.0, 2.88], "Al32": [1.47, 7.63, 7.89], "Al33": [8.14, 0.36, 7.85], "Al34": [9.42, 7.2, 4.07], "Al35": [9.36, 6.21, 8.26], "Al36": [2.45, 9.14, 3.05], "Al37": [1.61, 2.55, 3.37], "Al38": [6.6, 0.96, -0.03], "Al39": [2.16, 9.0, 0.1], "Al40": [8.26, 7.08, 0.03], "Al41": [3.68, 1.49, 5.9], "Al42": [1.11, 5.94, 3.24], "Al43": [5.14, 3.01, 8.13], "Al44": [5.31, 8.86, -0.07], "Al45": [10.78, 8.47, 1.59], "Al46": [10.2, 2.21, 9.25], "Al47": [3.98, 3.88, 2.24], "N48": [4.31, 5.56, 1.53], "N49": [4.08, 5.74, 4.91], "N50": [10.48, 0.5, 9.99], "N51": [4.77, 9.23, 8.45], "N52": [2.74, 0.24, 10.27], "N53": [6.61, 7.81, 0.82], "N54": [2.71, 8.03, 6.5], "N55": [2.49, 7.31, 3.38], "N56": [9.31, 8.7, 5.09], "N57": [7.06, 0.17, 6.4], "N58": [6.74, 4.03, 8.42], "N59": [4.36, 10.44, 5.41], "N60": [8.26, 3.55, 3.0], "N61": [5.06, 2.73, 6.18], "N62": [-0.16, 6.99, 7.38], "N63": [7.04, 9.61, 3.5], "O64": [1.22, 4.16, 7.43], "O65": [0.57, 9.86, 6.54], "O66": [10.7, 7.27, 2.91], "O67": [7.95, 6.73, 3.15], "O68": [5.43, 3.91, 3.37], "O69": [5.04, 6.16, 9.61], "O70": [2.9, 0.61, 7.28], "O71": [1.05, 7.47, 0.61], "O72": [1.55, 9.93, 4.37], "O73": [9.31, 0.78, 4.34], "O74": [8.66, 2.04, 8.21], "O75": [3.65, 3.57, 8.73], "O76": [5.44, 7.45, 3.58], "O77": [5.31, 1.39, 8.89], "O78": [1.87, 5.15, 10.28], "O79": [1.11, 5.73, 5.05], "O80": [7.54, -0.07, 9.43], "O81": [1.16, 2.73, -0.46], "O82": [10.95, 5.01, 1.82], "O83": [4.59, 2.29, 1.76], "O84": [6.26, 1.41, 3.76], "O85": [10.7, 2.56, 2.94], "O86": [9.31, 8.52, 0.47], "O87": [3.93, 10.11, 2.73], "O88": [5.23, 6.51, 7.14], "O89": [6.66, 5.3, 5.25], "O90": [7.48, 5.35, 0.52], "O91": [7.72, 6.85, 8.64], "O92": [2.14, 1.5, 2.04], "O93": [9.98, 9.72, 2.68], "O94": [10.52, 3.32, 5.43], "O95": [9.37, 5.64, 4.89], "O96": [2.41, 4.09, 3.03], "O97": [6.35, 8.34, 5.93], "O98": [9.41, 3.28, 0.08], "O99": [9.66, 6.06, 9.97], "O100": [9.35, 4.68, 7.42], "O101": [9.41, 9.77, 7.85], "O102": [1.44, 9.54, 1.67], "O103": [2.12, 2.13, 5.17], "O104": [2.76, 6.8, 8.72], "O105": [6.78, 2.63, 0.64], "O106": [5.39, 10.5, 0.67], "O107": [8.13, 0.56, 1.3], "O108": [7.92, 2.83, 5.64], "O109": [3.71, 8.1, 0.36], "O110": [0.3, 1.59, 7.77], "O111": [1.25, 9.09, 8.89], "Ge112": [9.07, 10.27, 0.11]}}, "gap_in_hse06_ev": 4.77, "gap_in_r2scan_ev": 3.84, "levels": [{"charges": "+1/0", "above_valence_edge_in_hse06_ev": 4.1, "below_conduction_edge_in_hse06_ev": 0.67, "above_valence_edge_in_r2scan_ev": 3.26}, {"charges": "0/−1", "above_valence_edge_in_hse06_ev": 2.65, "below_conduction_edge_in_hse06_ev": 2.12, "above_valence_edge_in_r2scan_ev": 1.97}, {"charges": "+1/−1", "above_valence_edge_in_hse06_ev": 3.37, "below_conduction_edge_in_hse06_ev": 1.39, "above_valence_edge_in_r2scan_ev": 2.62}], "vertical_levels": [{"from_charge": "0", "to_charge": "+1", "above_valence_edge_in_hse06_ev": 0.88, "below_conduction_edge_in_hse06_ev": 3.89}, {"from_charge": "0", "to_charge": "−1", "above_valence_edge_in_hse06_ev": 4.29, "below_conduction_edge_in_hse06_ev": 0.47}, {"from_charge": "−1", "to_charge": "0", "above_valence_edge_in_hse06_ev": 1.09, "below_conduction_edge_in_hse06_ev": 3.68}], "u_by_charge_in_hse06_ev": {"0": -1.45}, "states_in_hse06": [{"charge": "+1", "unpaired_electrons": 0, "lowest_of_the_charges_tried_at_fermi_levels": "below 3.37 eV", "formation_energy_in_r2scan_ev": 2.05, "correction_included_in_hse06_ev": 0.3, "bonds_of_the_added_Ge": "O at 1.75, N at 1.79, O at 1.80, O at 1.82 Å", "unpaired_electrons_tried_in_either_method": [0], "starts": {"HSE06": 1, "r²SCAN": 8}, "largest_force_ev_per_angstrom": 0.013, "relaxed_positions_of_atoms_that_moved_over_0.15_angstrom": {"Al38": [6.46, 1.03, -0.15], "O107": [8.27, 0.58, 1.38]}}, {"charge": "0", "unpaired_electrons": 1, "carriers": "on or beside the defect", "formation_energy_in_r2scan_ev": 5.31, "bonds_of_the_added_Ge": "N at 1.82, O at 1.84, O at 1.86, Al at 2.78 Å", "atoms_with_most_spin": [{"atom": "Ge112", "spin": 0.44}, {"atom": "O107", "spin": 0.11, "from_the_added_atom_angstrom": 2.6, "bonds": "Al at 1.73, Al at 1.90, Al at 1.97 Å"}, {"atom": "N50", "spin": 0.1, "from_the_added_atom_angstrom": 1.8, "bonds": "Ge at 1.82, Al at 1.90, Al at 1.91, Al at 2.01 Å"}], "other_minima": [{"uncorrected_energy_over_this_in_hse06_ev": 0.28, "unpaired_electrons": 1}], "unpaired_electrons_tried_in_either_method": [1], "starts": {"HSE06": 2, "r²SCAN": 16}, "largest_force_ev_per_angstrom": 0.019, "relaxed_positions_of_atoms_that_moved_over_0.15_angstrom": {"Al8": [6.63, 2.56, 2.45], "Al31": [8.34, 0.06, 2.87], "Al38": [6.46, 1.13, 0.08], "Al47": [4.13, 3.78, 2.2], "O68": [5.56, 3.85, 3.31], "O80": [7.57, 0.12, 9.6], "O83": [4.67, 2.15, 1.74], "O84": [6.16, 1.4, 3.9], "O96": [2.6, 3.96, 3.02], "O105": [6.64, 2.88, 0.51], "O107": [7.56, 1.08, 1.71], "Ge112": [9.15, 10.35, 0.25]}}, {"charge": "−1", "unpaired_electrons": 0, "carriers": "on or beside the defect", "lowest_of_the_charges_tried_at_fermi_levels": "above 3.37 eV", "formation_energy_in_r2scan_ev": 7.28, "correction_included_in_hse06_ev": 0.08, "bonds_of_the_added_Ge": "N at 1.86, O at 1.90, O at 1.96, Al at 2.46 Å", "unpaired_electrons_tried_in_either_method": [0, 2], "starts": {"HSE06": 1, "r²SCAN": 20}, "largest_force_ev_per_angstrom": 0.04, "relaxed_positions_of_atoms_that_moved_over_0.15_angstrom": {"Al31": [8.4, 0.03, 2.69], "Al38": [6.46, 1.15, 0.13], "O80": [7.57, 0.17, 9.65], "O84": [6.03, 1.45, 3.96], "O86": [9.43, 8.46, 0.37], "O93": [9.89, 9.52, 2.77], "O105": [6.55, 2.93, 0.5], "O107": [7.35, 1.16, 1.81], "Ge112": [9.15, 10.39, 0.38]}}]}